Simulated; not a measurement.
{"formula": "SrGa2Si2O8", "space_group": "P2_1/c", "property": "surface energy and band edges", "of": {"face": "(1 0 2)", "termination": "GaO2, with Ga at 0.27 Å beneath it as cut"}, "method": {"name": "r²SCAN on a slab, with HSE06 for the band edges that are marked so", "program": "dft", "known_error": "In our tests on ten faces, ionisation energies were on average 0.4 eV off in HSE06 and 0.8 in r²SCAN, and up to 1.1 and 1.7 too low (MgO), and seven faces' affinities 0.3 and 0.4 eV off on average, and up to 0.9 and 1.2; the surface energy is untested."}, "notes": ["The cut parts groups that share a corner in the crystal, and leaves the bridging O on only one of them. Such a face may bond again in a way that wasn't found, and lie much lower.", "The band edges are the crystal's own, and leave out the face's states in the gap.", "The cut breaks 4.4 Ga–O (1.84 to 1.85 Å) and 4.4 Sr–O (2.63 Å) bonds per nm², for the two new faces together.", "The slab is bare and stoichiometric. A learned potential (PET-OMat) chose its cut and starting positions, from which r²SCAN relaxed it, with its middle held. A reconstruction may have been missed.", "The remaining notes are on the crystal's structure and ground state.", "The gap in r²SCAN is typically 20 to 30% too narrow, by our tests."], "caution": "The crystal's structure or ground state is in some doubt; see the notes after the results.", "values": {"surface_energy_J_per_m2": 0.86, "ionisation_energy_eV": 7.65, "electron_affinity_eV": 2.88, "ionisation_energy_hse06_eV": 8.5, "electron_affinity_hse06_eV": 2.53, "gap_at_face_eV": 3.93, "filled_surface_states_above_valence_top_eV": 0.84, "tensile_surface_stress_averaged_over_directions_N_per_m": 0.2, "outer_atoms_move_out_from_slab_middle_A": {"O": {"least": -0.11, "greatest": 0.09}, "Ga": -0.57}}, "structure": {"cell": {"a": 8.406, "b": 9.512, "c": 9.01, "beta": 90.72}, "sites": [["Sr", "4e", 0.2484, 0.0865, 0.1113], ["Ga", "4e", 0.0731, 0.6902, 0.0534], ["Ga", "4e", 0.4305, 0.0747, 0.7282], ["Si", "4e", 0.0595, 0.0817, 0.7435], ["Si", "4e", 0.4463, 0.7008, 0.062], ["O", "4e", 0.0115, 0.0689, 0.3098], ["O", "4e", 0.0593, 0.6285, 0.6232], ["O", "4e", 0.0635, 0.1932, 0.6074], ["O", "4e", 0.2365, 0.0741, 0.8197], ["O", "4e", 0.2747, 0.6441, 0.0067], ["O", "4e", 0.4261, 0.1965, 0.5727], ["O", "4e", 0.4382, 0.6363, 0.6193], ["O", "4e", 0.4842, 0.0985, 0.3058]], "relaxed_in": "r²SCAN", "starting_structure": "a calculated one from the Materials Project", "slab": {"atoms": 260, "thickness_A": 19.7, "surface_cell": {"a": 9.51, "b": 19.17, "gamma": 90.0}}}, "ground_state": {"method": "r²SCAN", "program": "dft", "energy_above_hull_meV_per_atom": 0, "magnetic_order": "none"}, "notes_on_the_results": {"notes": ["The remaining notes are on the crystal's structure and ground state.", "Learned potentials relaxed some other structures of this formula and put them higher, and DFT didn't calculate them, so one may still be lower."]}, "run_times": {"this_property": ["The learned potential PET-OMat, first guess at the structure, which DFT may not use (52 atoms): 19 s on 4 vCPUs (AMD EPYC).", "The learned potential PET-OMat, screening and relaxations of candidate slabs, 4 runs: from 2.7 min (at most 128 atoms, 1 face) to 15 min (at most 128 atoms, 9 faces) on 16 vCPUs, summing to 32 min.", "r²SCAN relaxation in a fixed cell, 5 runs (cell with vacuum): from 53 s (104 atoms, 4 k-points, 7 steps) to 2.5 min (260 atoms, 2 k-points, 7 steps) on 16 vCPUs (AMD EPYC), summing to 7.5 min.", "r²SCAN single point, 10 runs: from 11 s (52 atoms, 3×3×3 k-mesh) to 3.6 min (260 atoms, 6 k-points, cell with vacuum) on 16 vCPUs, summing to 11 min.", "r²SCAN single point with band energies, 3 runs: from 11 s (52 atoms, 16 k-points, bands at 1 k-point) to 7.1 min (260 atoms, 6 k-points, bands at 9 k-points, cell with vacuum) on 16 vCPUs (AMD EPYC), summing to 12 min.", "r²SCAN single point with band energies (52 atoms, 8 k-points, bands at 1 k-point): 18 s on 4 vCPUs (AMD EPYC).", "HSE06 single point (52 atoms, 8 k-points): 24 s on 32 vCPUs (AMD EPYC).", "HSE06 single point, 2 runs (cell with vacuum): 2.4 min (104 atoms, 4 k-points) and 5.8 min (156 atoms, 2 k-points) on 16 vCPUs (AMD EPYC).", "Together these used 19 vCPU-hours.", "These runs were for 3 cuts of its faces together."]}}